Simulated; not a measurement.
{"title": "First ligand exchange, on α-cristobalite SiO₂(101) with 4.9 single silanols per nm²: BCl₃ binds at O–H and loses Cl as HCl, helped by one MeNH₂ from the gas, which leaves bound to the hydrogen halide", "sort": "first ligand exchange", "process": "Steps of this sort occur in a precursor's half-cycle of atomic layer deposition. These molecules and this surface are one of many combinations that were calculated for comparison, and need not be a working process.", "equation": "O–H* + BCl₃ + MeNH₂ → O–BCl₂* + MeNH₂·HCl", "notation": "A star marks what is bound to the surface. Energies from the gas include the helping molecule's own adsorption.", "surface": "α-cristobalite SiO₂(101) with 4.9 single silanols per nm²", "molecules": ["BCl₃, boron trichloride", "MeNH₂, methylamine"], "series": [{"series": "on α-cristobalite SiO₂(101) with 4.9 single silanols per nm²: BCl₃ binds at O–H and loses Cl as HCl, with or without a helper, whose own adsorption counts in energies from the gas", "what_changes": "the helping molecule", "here": "one MeNH₂ from the gas, which leaves bound to the hydrogen halide"}], "method": {"slab": "The slab was cut from the bulk crystal, with two sheets of tetrahedra. Its lowest layers are held at the bulk's places, and their cut bonds are capped with H. Its top was annealed with the learned potential PET-MAD-S 1.6, and r²SCAN+rVV10 then chose among several forms. The cell has r²SCAN+rVV10's own lattice constants. For this record DFT relaxed all but the 40 held atoms of the slab's 112 (Si₃₂H₁₆O₆₄), in a periodic cell of 12.86 by 12.86 Å at 99° (1.63 nm²) that is 25 Å high. Any DFT that went into making the slab beforehand, as for its lattice constants, was done in our DFT code, another plane-wave PAW code.", "dft": "Plane-wave PAW DFT in VASP 6.6.1, with a cutoff of 500 eV, the Γ point alone, Gaussian smearing of 0.01 eV and a dipole correction. Each gas is one molecule in a box, at the same cutoff. The PAW datasets are VASP's B_GW, C_GW_new, Cl_h, H_GW, N_GW_new, O_GW_new and Si, whose projectors are applied in real space on slabs. Structures were converged on r²SCAN+rVV10's own forces, to 0.03 eV/Å unless a doubt says otherwise, by our optimiser, in which a learned potential only chooses the next point. Each energy is then a single point from a fresh start, with its total moment held at a whole number. Where a closed shell on a slab had orbitals that polarise easily, or a narrow gap, a start with opposed moments was tried too, and a triplet if that won, if the gap was narrow or, in r²SCAN+rVV10, if one atom had filled and empty levels close together. A molecule with a small gap was tried at other total moments. Other methods began from r²SCAN+rVV10's moments, and on a slab kept an open shell's total. The lowest state is given, and that search can miss a lower one. The values in HSE06-D3(BJ), rev-vdW-DF2 and RPBE are such single points on r²SCAN+rVV10's structures, and not those methods' own minima or saddles. RPBE has no dispersion term, so can put a state that dispersion binds, as it does a large adsorbed molecule, far too high. Short launches in RPBE start each run, seed its spins, and print the charges of r²SCAN+rVV10's orbitals, which they then hold still. Their energies and forces, of which VASP can warn, aren't used.", "search": "Paths were searched with the potential PET-MAD (PET-MAD-S 1.6, learned from r²SCAN without spin), with D3(BJ) added. From 4 choices of reacting atoms it relaxed 224 poses with the bonds half made, tried to climb from 36 of them to saddles, and drove the bonds from 20 other starts, and found 35 paths, repeats included. A second learned potential made 166 further searches for saddles and relaxed 200 poses of the adsorbed gas. 4 of the lowest paths were then tried in DFT. The record gives one that runs downhill from the gas if there is one, and otherwise the lowest, preferring those without side reactions. Each saddle has a negative curvature in DFT, and was followed down on both sides. A lower path, or another reaction altogether, may exist. Any barrier between the gas and the path's start wasn't searched for in DFT.", "clusters": "A value “on a cluster” is the slab's in HSE06-D3(BJ), plus the named method's less HSE06-D3(BJ)'s on CH9BCl3NOSi, which is cut from each structure around the reacting atoms, with H on its 3 cut bonds. A gas is its own cluster. Those runs are PySCF's, all-electron and scalar-relativistic (X2C), with density fitting and no counterpoise correction. The functionals are in x2c-TZVPPall with added diffuse functions, and the VV10 and rVV10 terms are evaluated on densities that were converged without them. CCSD(T) is on restricted Hartree–Fock orbitals in x2c-TZVPPall, with a frozen core, and without the empty natural orbitals that MP2 and HSE06 hardly fill. MP2 adds those orbitals and the step to x2c-QZVPPall with diffuse functions, without extrapolating. Whatever the cluster leaves out, such as most of a molecule's binding by dispersion, stays the hybrid's. As a test of the cut, the change from r²SCAN+rVV10 to HSE06-D3(BJ) in the reaction energy differs by 0.05 eV between cluster and slab, or 4% of that value. In six other cases, ωB97M-V's values on a cluster lay a mean 0.07 eV (6%) from its values on the whole slab in our DFT code, mostly binding more, and 0.19 eV (25%) for one adsorption.", "zero_point_terms": "They are harmonic, from the vibrations of 14 atoms at and around the reacting bonds, with all the others held. Each is for r²SCAN+rVV10's own states, and needn't suit a method whose value is between others. DFT's are from central differences of 0.03 Å, which soften the turning of an X–H, so that a free H₂'s or HF's reads up to about 200i cm⁻¹. "}, "known_errors": ["This sort of step missed our check against measurements. Against 4 measured apparent activation energies, of silanes with silica's OH and of water with Al–CH₃, with zero-point terms added, r²SCAN+rVV10 was off by 0.27 eV on average (31% of their mean size), and too low in 2. On the same structures the error was 0.26 eV (30%) in HSE06-D3(BJ), 0.28 eV (33%) in rev-vdW-DF2, 0.48 eV (56%) in RPBE. Of 5 differences over 0.3 eV between those cases, r²SCAN+rVV10 had the right sign in 3, and was off by 0.45 eV (55%) on average. One reference was measured in supercritical CO₂, and one is our slope through two measured rates. No barrier of a metal precursor, or on a nitride, was checked. As a rough test of energies, one molecule's ligand exchanges in r²SCAN+rVV10 released this share of a whole cycle's measured heat, which includes the film's condensation: 72% for Al₂O₃. These checks, and any counts of repeated searches, are from calculations in our DFT code, another code. On our DFT code's structures for 81 cases, VASP's barriers and energies differed from that code's by a mean 0.016 eV in r²SCAN+rVV10 (1.4% of their mean size), by 0.009 eV or less in HSE06-D3(BJ) and RPBE (under 1%), and by 0.031 eV in rev-vdW-DF2 (3%). In the 38 quickest of 64 cases that were repeated whole, r²SCAN+rVV10's values differed by a median 0.013 eV (1%). But three of those searches ended with another path or site, and had values up to fourfold, or 1.5 eV, apart.", "In 97 random steps of this kind, searched with one potential, a second search with twice the tries found a path more than 0.1 eV lower, or one with no barrier, in 16, where barriers averaged 0.9 eV. Three slower ones hadn't ended, and neither search can find a mechanism that wasn't among its routes.", "In our DFT code, a finer k-mesh moved barriers and reaction energies by under 0.01 eV on average (under 1%), and by 0.17 eV at most.", "Energies are electronic ones, extrapolated to no smearing, with no zero-point, thermal or entropy terms and no spin–orbit coupling. They hold for this slab and coverage, and the slab's size wasn't varied for this case."], "doubts": ["Some of these results are doubtful; see the notes after them."], "reacting_bonds": {"site_and_mechanism": "at an OH bonded to one Si, with that group's own hydrogen, with MeNH₂ taking the proton", "bonds_to_form": ["B113–O105"], "bonds_to_break": ["O105–H109", "B113–Cl114"], "pairs_that_the_search_drew_together": ["H109–N118", "H109–Cl114"]}, "outcome": "One saddle was found on the path. The path's largest rise is from the path's start to the products apart.", "values": [{"quantity": "barrier, for a later part of the step", "definition": "The energy of the saddle less that of the path's start.", "eV": {"r²SCAN+rVV10": 0.19, "CCSD(T) on a cluster": 0.24, "HSE06-D3(BJ)": 0.21, "rev-vdW-DF2": 0.2, "RPBE": 0.14, "ωB97M-V on a cluster": 0.23}, "agreement": "The slab's 3 methods with dispersion span 0.02 eV, or 11% of r²SCAN+rVV10's value.", "zero_point_term_to_add_eV": {"r²SCAN+rVV10": -0.02}}, {"quantity": "saddle's energy from the gas, for a later part of the step", "definition": "The energy of the saddle less that of the reactants apart. It's negative where the saddle lies below the gas's level.", "eV": {"r²SCAN+rVV10": -2.48, "CCSD(T) on a cluster": -2.41, "HSE06-D3(BJ)": -2.51, "rev-vdW-DF2": -2.33, "RPBE": -1.06, "ωB97M-V on a cluster": -2.48}, "agreement": "The slab's 3 methods with dispersion agree on the sign, and span 0.18 eV, or 7% of r²SCAN+rVV10's value. RPBE, without dispersion, has the same sign as r²SCAN+rVV10.", "zero_point_term_to_add_eV": {"r²SCAN+rVV10": 0.16}}, {"quantity": "reverse barrier, for a part of the step", "definition": "The energy of the saddle less that of the path's end.", "eV": {"r²SCAN+rVV10": 0.13, "CCSD(T) on a cluster": 0.14, "HSE06-D3(BJ)": 0.13, "rev-vdW-DF2": 0.12, "RPBE": 0.24, "ωB97M-V on a cluster": 0.13}, "agreement": "The slab's 3 methods with dispersion span 0.01 eV, or 8% of r²SCAN+rVV10's value.", "zero_point_term_to_add_eV": {"r²SCAN+rVV10": 0.01}}, {"quantity": "largest rise", "definition": "Each method's own largest rise from one state to a later one, between the reactants and the products, among the states that it calculated. In r²SCAN+rVV10 it's from the path's start to the products apart.", "eV": {"r²SCAN+rVV10": 1.43, "CCSD(T) on a cluster": 1.55, "HSE06-D3(BJ)": 1.47, "rev-vdW-DF2": 1.39, "RPBE": 0.58, "ωB97M-V on a cluster": 1.57}, "agreement": "The slab's 3 methods with dispersion span 0.08 eV, or 6% of r²SCAN+rVV10's value.", "zero_point_term_to_add_eV": {"r²SCAN+rVV10": -0.18}}, {"quantity": "adsorption energy", "definition": "The energy of the adsorbed complex less that of the reactants apart. It's negative where the gas binds, before it reacts. Only places near the reacting sites were searched.", "eV": {"r²SCAN+rVV10": -2.27, "CCSD(T) on a cluster": -2.31, "HSE06-D3(BJ)": -2.34, "rev-vdW-DF2": -2.15, "RPBE": -1.13, "ωB97M-V on a cluster": -2.32}, "agreement": "The slab's 3 methods with dispersion agree on the sign, and span 0.19 eV, or 8% of r²SCAN+rVV10's value. RPBE, without dispersion, has the same sign as r²SCAN+rVV10.", "zero_point_term_to_add_eV": {"r²SCAN+rVV10": 0.17}}, {"quantity": "reaction energy", "definition": "The energy of the products apart less that of the reactants apart. It's negative where the step releases energy. The surface after was relaxed from this path's end, and may not be in its lowest form.", "eV": {"r²SCAN+rVV10": -1.24, "CCSD(T) on a cluster": -1.1, "HSE06-D3(BJ)": -1.24, "rev-vdW-DF2": -1.14, "RPBE": -0.72, "ωB97M-V on a cluster": -1.14}, "agreement": "The slab's 3 methods with dispersion agree on the sign, and span 0.10 eV, or 8% of r²SCAN+rVV10's value. RPBE, without dispersion, has the same sign as r²SCAN+rVV10.", "zero_point_term_to_add_eV": {"r²SCAN+rVV10": 0.0}}, {"quantity": "reaction energy before anything leaves", "definition": "The energy of the path's end less that of the reactants apart.", "eV": {"r²SCAN+rVV10": -2.61, "CCSD(T) on a cluster": -2.55, "HSE06-D3(BJ)": -2.63, "rev-vdW-DF2": -2.45, "RPBE": -1.3, "ωB97M-V on a cluster": -2.61}, "agreement": "The slab's 3 methods with dispersion agree on the sign, and span 0.18 eV, or 7% of r²SCAN+rVV10's value. RPBE, without dispersion, has the same sign as r²SCAN+rVV10.", "zero_point_term_to_add_eV": {"r²SCAN+rVV10": 0.15}}, {"quantity": "desorption energy of what leaves", "definition": "The energy of the products apart less that of the path's end. It includes the surface's relaxation afterwards, and no barrier to it was searched for.", "eV": {"r²SCAN+rVV10": 1.37, "CCSD(T) on a cluster": 1.45, "HSE06-D3(BJ)": 1.39, "rev-vdW-DF2": 1.31, "RPBE": 0.58, "ωB97M-V on a cluster": 1.47}, "agreement": "The slab's 3 methods with dispersion agree on the sign, and span 0.08 eV, or 6% of r²SCAN+rVV10's value. RPBE, without dispersion, has the same sign as r²SCAN+rVV10.", "zero_point_term_to_add_eV": {"r²SCAN+rVV10": -0.15}}], "notes": ["A separate search over sites and conformers found no product of this equation alone that lies more than 0.05 eV below this path's.", "No rate is given, since the barrier or the vibrations that were calculated don't support one.", "HSE06-D3(BJ)'s exact exchange is on VASP's coarser grid (PRECFOCK = Fast). "], "states": {"about": "All of these are r²SCAN+rVV10's, unless a key names another method. An atom's number is its place in the cell, and a bonded neighbour is any atom within about 1.3 times the sum of the covalent radii, which at a saddle can be a mere contact. Energies count from the surface before the step, with any arriving gas far away. An imaginary wavenumber is from DFT's curvature along a direction that the optimiser's model gave, so its size is roughly a lower limit. Stiff vibrations are the harmonic ones above 1300 cm⁻¹, of the atoms around the reacting bonds alone. A slab's gap and edges are those of the whole thin slab at its k-points, surface states and underside included, so they aren't the material's own. Where a molecule has no bound empty level, its LUMO is a state of its box. The dipole is the whole cell's, and is positive where its positive end is on top. Bader's charges are from VASP's smooth valence density, in basins that critic2 found, and in tests lay up to 0.23 e from those of our DFT code (about 6% of Si's, and 10% of H's). ", "in_order": [{"state": "the surface before the step", "is": "a minimum", "lengths_Å": {"O105–H109": 0.96}, "stiff_vibrations_per_cm": [3772], "bonded_neighbours_Å": {"O105": "H109 0.96, Si81 1.63", "H109": "O105 0.96"}, "bader_charges_e": {"O105": -1.47, "H109": 0.68}, "gap_eV": {"r²SCAN+rVV10": 6.71, "HSE06-D3(BJ)": 7.75}, "band_edges_from_the_vacuum_eV": {"r²SCAN+rVV10": {"highest_filled": -8.31, "lowest_empty": -1.59}, "HSE06-D3(BJ)": {"highest_filled": -9.19, "lowest_empty": -1.44}}, "dipole_e_Å": -0.1}, {"state": "the first arriving gas", "is": "a molecule of BCl₃", "lengths_Å": {"B113–Cl114": 1.74}, "bonded_neighbours_Å": {"B113": "Cl114 1.74, Cl115 1.74, Cl116 1.74", "Cl114": "B113 1.74"}, "bader_charges_e": {"B113": 2.09, "Cl114": -0.69}, "homo_lumo_gap_eV": {"r²SCAN+rVV10": 5.67, "HSE06-D3(BJ)": 6.54}}, {"state": "the second arriving gas", "is": "a molecule of CH₅N", "bonded_neighbours_Å": {"N118": "H123 1.01, H122 1.01, C117 1.46"}, "bader_charges_e": {"N118": -1.16}, "homo_lumo_gap_eV": {"r²SCAN+rVV10": 5.5, "HSE06-D3(BJ)": 6.0}}, {"state": "the adsorbed complex", "is": "a minimum off the path, the lowest that was found with the gas whole, which may lie at another site", "energy_eV": -2.27, "lengths_Å": {"B113–Cl114": 1.83, "Cl115–H109": 2.14, "H123–O97": 1.86}, "bonded_neighbours_Å": {"O97": "H101 0.97, Si73 1.63", "H109": "O105 0.98", "B113": "N118 1.59, Cl116 1.83, Cl114 1.83, Cl115 1.90", "Cl114": "B113 1.83", "Cl115": "B113 1.90", "H123": "N118 1.03"}, "bader_charges_e": {"O97": -1.49, "H109": 0.66, "B113": 2.07, "Cl114": -0.72, "Cl115": -0.69, "H123": 0.51, "sum over the atoms from the gas": 0.02}, "gap_eV": {"r²SCAN+rVV10": 5.19, "HSE06-D3(BJ)": 5.99}, "dipole_e_Å": -0.62, "other_bonds_since_the_reactants": "B113–N118 formed"}, {"state": "the path's start", "is": "a minimum", "energy_eV": -2.67, "lengths_Å": {"B113–O105": 1.38, "O105–H109": 4.58, "B113–Cl114": 1.96, "H109–N118": 1.05, "H109–Cl114": 2.96}, "bonded_neighbours_Å": {"O105": "B113 1.38, Si81 1.60", "H109": "N118 1.05", "B113": "O105 1.38, Cl116 1.81, Cl114 1.96, Cl115 1.96", "Cl114": "B113 1.96", "N118": "H123 1.02, H122 1.03, H109 1.05, C117 1.49"}, "bader_charges_e": {"O105": -1.64, "H109": 0.57, "B113": 2.13, "Cl114": -0.71, "N118": -1.24, "sum over the atoms from the gas": 0.31}, "gap_eV": {"r²SCAN+rVV10": 5.42, "HSE06-D3(BJ)": 6.18}, "dipole_e_Å": -0.16}, {"state": "the saddle", "is": "a saddle", "energy_eV": -2.48, "lengths_Å": {"B113–O105": 1.36, "O105–H109": 4.67, "B113–Cl114": 2.26, "H109–N118": 1.04, "H109–Cl114": 2.14}, "angles_deg": {"H109–O105–B113": 61, "Cl114–B113–O105": 101}, "bonded_neighbours_Å": {"O105": "B113 1.36, Si81 1.60", "H109": "N118 1.04", "B113": "O105 1.36, Cl116 1.79, Cl115 1.84, Cl114 2.26", "Cl114": "B113 2.26", "N118": "H123 1.02, H122 1.04, H109 1.04, C117 1.49"}, "bader_charges_e": {"O105": -1.63, "H109": 0.54, "B113": 2.13, "Cl114": -0.68, "N118": -1.26}, "gap_eV": {"r²SCAN+rVV10": 5.56, "HSE06-D3(BJ)": 6.28}, "dipole_e_Å": -0.12}, {"state": "the path's end", "is": "a minimum", "energy_eV": -2.61, "lengths_Å": {"B113–O105": 1.33, "O105–H109": 5.06, "B113–Cl114": 3.08, "H109–N118": 1.07, "H109–Cl114": 1.92}, "bonded_neighbours_Å": {"O105": "B113 1.33, Si81 1.62", "H109": "N118 1.07", "B113": "O105 1.33, Cl116 1.75, Cl115 1.78", "Cl114": "none", "N118": "H123 1.02, H122 1.03, H109 1.07, C117 1.49"}, "bader_charges_e": {"O105": -1.61, "H109": 0.55, "B113": 2.19, "Cl114": -0.74, "N118": -1.26}, "gap_eV": {"r²SCAN+rVV10": 5.49, "HSE06-D3(BJ)": 6.2}, "dipole_e_Å": -0.02}, {"state": "the surface after the step", "is": "a minimum", "lengths_Å": {"B113–O105": 1.32}, "stiff_vibrations_per_cm": [1400], "bonded_neighbours_Å": {"O105": "B113 1.32, Si81 1.64", "B113": "O105 1.32, Cl115 1.77, Cl116 1.77"}, "bader_charges_e": {"O105": -1.61, "B113": 2.2}, "gap_eV": {"r²SCAN+rVV10": 6.33, "HSE06-D3(BJ)": 7.44}, "band_edges_from_the_vacuum_eV": {"r²SCAN+rVV10": {"highest_filled": -8.07, "lowest_empty": -1.74}, "HSE06-D3(BJ)": {"highest_filled": -9.01, "lowest_empty": -1.57}}, "dipole_e_Å": -0.04}, {"state": "the leaving gas", "is": "a molecule of CH₆NCl", "lengths_Å": {"H109–N118": 1.34, "H109–Cl114": 1.5}, "bonded_neighbours_Å": {"H109": "N118 1.34, Cl114 1.50", "Cl114": "H109 1.50", "N118": "H122 1.01, H123 1.01, H109 1.34, C117 1.47"}, "bader_charges_e": {"H109": 0.46, "Cl114": -0.66, "N118": -1.19}, "homo_lumo_gap_eV": {"r²SCAN+rVV10": 5.62, "HSE06-D3(BJ)": 5.94}}]}, "structures": {"about": "Positions in Å of the reacting groups and the atoms that hold them, with the vacuum along +z. The slab is periodic in its plane, so two bonded atoms may be printed a cell apart. The minima and saddles are r²SCAN+rVV10's.", "the path's start": "Si81 5.11 12.33 12.78; O105 4.87 11.53 14.14; H109 0.77 9.62 14.86; B113 4.40 11.46 15.44; Cl114 3.60 9.69 15.71; Cl115 2.89 12.67 15.71; Cl116 5.62 11.76 16.74; C117 -0.97 8.57 15.46; N118 0.51 8.68 15.26; H119 -1.21 7.57 15.81; H120 -1.28 9.33 16.17; H121 -1.45 8.75 14.50; H122 0.84 7.97 14.59; H123 1.04 8.57 16.13", "the saddle": "Si81 5.11 12.31 12.78; O105 4.95 11.57 14.20; H109 1.34 8.93 15.52; B113 4.53 11.64 15.49; Cl114 3.32 9.74 15.64; Cl115 3.28 12.92 15.89; Cl116 5.76 11.40 16.77; C117 -0.79 8.87 15.40; N118 0.57 8.25 15.36; H119 -1.54 8.12 15.15; H120 -0.97 9.26 16.40; H121 -0.82 9.68 14.68; H122 0.75 7.82 14.43; H123 0.66 7.50 16.05", "the path's end": "Si81 5.11 12.33 12.77; O105 5.03 11.66 14.25; H109 1.37 8.49 15.72; B113 4.79 11.97 15.52; Cl114 3.04 9.43 15.64; Cl115 3.52 13.15 15.96; Cl116 5.82 11.37 16.80; C117 -0.73 8.77 15.48; N118 0.49 7.92 15.52; H119 -1.59 8.18 15.17; H120 -0.90 9.19 16.47; H121 -0.56 9.57 14.77; H122 0.66 7.48 14.61; H123 0.41 7.17 16.21"}, "notes_on_the_results": {"doubts": ["At the path's start O105–H109 parted already. No saddle was located for that, and one may lie higher.", "One of the potential's lowest adsorbed complexes reacted as DFT relaxed it, by this step or another, so there may be a way with no barrier, or a deeper well before the saddle.", "The barrier counts from the path's start, in which a bond has already changed, and which lies 0.40 eV below the whole adsorbed gas."]}, "run_times": ["search for the step's paths with the learned potential PET-MAD and D3(BJ) (123 atoms): 8,097 s on 16 vCPUs (AMD EPYC).", "first guesses at the step's saddles with the learned potential PET-MAD and D3(BJ) (123 atoms): 481 s on 16 vCPUs (AMD EPYC).", "searches for saddles and their ends with a learned potential, and not DFT, 3 runs (123 atoms): 35 to 340 s each on one shared H100.", "relaxations with a learned potential, and not DFT, 2 runs (114 to 123 atoms): 44 to 49 s each on one shared H100.", "checks of the proposed structures with the learned potential PET-MAD and D3(BJ), 2 runs (123 atoms): 62 to 244 s each on 8 vCPUs (AMD EPYC, Intel Xeon).", "search for the lowest product with the learned potential PET-MAD and D3(BJ) (123 atoms): 293 s on 16 vCPUs (Intel Xeon).", "single points of a molecule or a capped cluster in HSE06-D3(BJ), ωB97M-V, r²SCAN+rVV10, in a triple-zeta basis, in PySCF, 9 runs (4 to 17 atoms): 24 to 147 s each on 8 vCPUs (AMD EPYC, Intel Xeon).", "CCSD(T) of a molecule or a capped cluster in a triple-zeta basis, with MP2 in a quadruple-zeta one, in PySCF, 5 runs (4 to 9 atoms): 13 to 42 s each on 8 vCPUs (AMD EPYC, Intel Xeon).", "CCSD(T) of a molecule or a capped cluster in a triple-zeta basis, with MP2 in a quadruple-zeta one, in PySCF, 4 runs (17 atoms): 242 to 498 s each on 16 vCPUs (AMD EPYC, Intel Xeon)."]}